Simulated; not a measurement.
{"formula": "Sb2S3", "space_group": "Pnma", "property": "the electronic and static permittivities, Born charges and optical vibrations at Γ", "method": {"name": "the dielectric response, starting from the crystal as relaxed in r²SCAN", "program": "our DFT code", "run_in": "r²SCAN", "as_run": ["Our DFT code calculated the response to a field and the vibrations at Γ by perturbation theory in r²SCAN, for the relaxed crystal."], "by_quantity": ["birefringence: r²SCAN, of the electrons alone, at long wavelengths; in size", "refractive index: r²SCAN, of the electrons alone, at long wavelengths"], "in_general": "Perturbation theory gives the electronic permittivity and, except in most magnets, the Born charges. Where it can't take the ground state's functional, another stands in. Harmonic vibrations give the ions' part. Against measurements, r²SCAN's electronic permittivity was typically 5% off (HSE06's 2%), at worst 31% high or 66% low, and the top frequency 3%. Across 120 crystals, r²SCAN's static permittivity was typically 4% off below 20, and 21% above. Our DFT code gives the electrons' response and force constants. A repeat uses VASP. Our own scripts take slopes where runs give only forces or Berry phases, impose symmetry and sum rules, find the modes, and apply Gonze and Lee's formulas."}, "notes": ["Our DFT code calculated the response to a field and the vibrations at Γ by perturbation theory in r²SCAN, for the relaxed crystal."], "values": {"electronic_permittivity": 9.91, "static_permittivity": 59.9, "refractive_index": 3.148, "birefringence": 0.949, "lowest_optical_vibration_at_Γ_in_cm⁻¹": 20, "highest_vibration_at_Γ_without_the_longitudinal_shift_in_cm⁻¹": 347, "highest_vibration_at_Γ_with_the_longitudinal_shift_in_cm⁻¹": 350}, "structure": {"cell": {"a": 11.858, "b": 3.845, "c": 11.404}, "sites": [["Sb", "4c", 0.0348, 0.25, 0.1734], ["Sb", "4c", 0.358, 0.25, 0.966], ["S", "4c", 0.0478, 0.25, 0.6202], ["S", "4c", 0.1994, 0.25, 0.3121], ["S", "4c", 0.3756, 0.25, 0.5619]], "relaxed_in": "r²SCAN", "starting_structure": "a measured one from the Crystallography Open Database"}, "notes_on_the_results": {"notes": ["Electronic permittivity ε∞, with the ions held: 6.64 along a, 12.43 along b and 10.65 along c, with a mean of 9.91. Well below the gap and above the vibrations, the mean gives a refractive index of 3.148, and the birefringence is 0.949.", "Born charges in e, as means over directions: Sb1 +4.01 (principal values +1.38, +4.96 and +5.69), Sb2 +4.25 (principal values +2.33, +3.79 and +6.63), S1 −2.82 (principal values −3.66, −3.41 and −1.40), S2 −2.59 (principal values −3.59, −3.27 and −0.90), S3 −2.85 (principal values −4.34, −3.12 and −1.09).", "Static permittivity, with the ions free and the cell held: 9.44 along a, 116 along b and 54.5 along c, with a mean of 59.9. Of the 50.0 that the ions add to the mean, 18.9 comes from the vibration at 43 cm⁻¹ (kinetic energy 90% Sb), 14.8 from that at 109 cm⁻¹ (74% S and 26% Sb) and 6.51 from that at 86 cm⁻¹ (65% Sb and 35% S). The lowest vibration that adds 0.1 or more is at 28 cm⁻¹ (69% Sb and 31% S), and adds 0.19. The polar vibrations' mean frequency, weighted by what each adds and taken over inverse squares, is 55 cm⁻¹.", "Optical vibrations at Γ, without the longitudinal shift, run from 20 to 347 cm⁻¹, and number 57. The lowest one's kinetic energy is 82% Sb and 18% S, and the highest one's 79% S and 21% Sb. With the field that a long polar wave brings, the highest frequency in any direction is 350 cm⁻¹."]}, "run_times": {"this_calculation": ["Our DFT code, r²SCAN DFPT Γ-point phonons, permittivity and Born charges with their ground state (20 atoms, 32 k-points, 192-point k-mesh for the field's response in a reduced basis): 40 min on 16 vCPUs (Intel Xeon).", "Our DFT code, r²SCAN DFPT Γ-point phonons with their ground state (20 atoms, 108 k-points): 19 min on 16 vCPUs (Intel Xeon).", "Together these used 16 vCPU-hours."]}}